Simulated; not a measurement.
{"reaction": "[Mg(C₆H₄O₂)(H₂O)₄] ⇌ [Mg(C₆H₄O₂)(OH)(H₂O)₂]⁻ + H₂O + H⁺", "what": "Loss of a proton from Mg(II) with 1 × catecholate, at a net charge of 0", "ligand": {"name": "catecholate", "as_a_neutral_molecule": "C₆H₆O₂", "SMILES_without_its_movable_protons,_and_with_its_donors_numbered": "[O-:1]c1ccccc1[O-:2]"}, "about": "An equilibrium in water at 25 °C and infinite dilution, of the sort that decides what wet etches, cleans and polishes dissolve and keep in solution. A complex here has one central atom, and is given in its lowest form found, with whatever number of bound waters that has. Ions and ligands are crossed to fill series, so many of these species would really precipitate, polymerise or react further, or form too slowly to be seen, and none of that is considered.", "series": ["Loss of a proton from M(II) with 1 × catecholate, at a net charge of 0", "Loss of a proton from Mg(II) with 1 × L, at a net charge of 0", "Loss of a proton from Mg(II) with n × catecholate, at a net charge of +2 − 2n", "Loss of a proton from Mg(II) with 1 × catecholate, at a net charge of q"], "method": {"solvent": "There are two models of the water, both inside a continuum. The fuller one gives each solute 12 explicit outer waters, beyond any that are bound to its centre. The other has no outer waters. The continuum has no hydrogen bonds, and hydrates small or highly charged ions too weakly, so without outer waters a reaction that neutralises charge is often too favourable by many powers of ten.", "structures": "The learned potential OrbMol-v2, with a cheap continuum and corrections from DFT, searched the number of bound waters, the donors, the protons' places, the shape and the conformation. The lowest forms were then relaxed in B3LYP-D4 by PySCF, in C-PCM water with SMD's radii, with def2-SVP on H to F, def2-TZVP on heavier atoms (less the main groups' f functions), and diffuse functions on N, chalcogens and halogens. They were ranked by their free energy in ωB97M-V, the main method, less 8 kJ/mol for each bound water, which is our estimate of its gain from outer waters. The lowest was given outer waters, as were any close second and any likely form with one or two more bound waters, which may last only among outer ones. The lowest of those was then taken, by that method and the potential's vibrations, or by DFT's own where those were in doubt. It's used in every method. The model with no outer waters uses the form from which that cluster was begun, which needn't be its own lowest. Except under its clusters, a species is described below as it is with no outer waters.", "outer_waters": "The learned potential searched about 250 arrangements of the outer waters on that form, and B3LYP-D4 relaxed the whole of the likeliest cluster in which the solute keeps its protons and ligands. Its vibrations are from one-sided differences of DFT's forces, less the potential's estimate of their anharmonic error. A solute X has the chemical potential of X(H₂O)₁₂, less that of (H₂O)₁₂ at a twelfth of the liquid's concentration. One minimum so stands for the liquid's many arrangements. Bound waters may come off as it relaxes, which leaves more than 12 outer ones, and those further ones are subtracted at water's own chemical potential. The solute's conformation isn't searched again among the waters, so it may keep an inner hydrogen bond that they would really open. A free ligand, or an ion with only water's ligands, usually has the mean of two or three independent searches. Any CCSD(T) value with outer waters is ωB97M-V's, plus what CCSD(T) changes in the reaction without them, in which each proton is for this counted as H₃O⁺ less H₂O. There is none if a species has another form among the waters.", "free_energies": "All methods share the terms for nuclear motion: a rigid rotor with B3LYP-D4's unscaled harmonic vibrations, from differences of its forces, with Grimme's free-rotor entropy for modes under about 100 cm⁻¹. Small imaginary wavenumbers, which waters' nearly free turns often give, count as real. The terms include the spin's multiplicity and the symmetry number, which for a complex and its clusters is that of its donors on the nearest ideal polyhedron, halved if it's chiral and its ligand isn't. A linear complex has the whole molecule's, if that is larger. Other forms, conformers and orbital degeneracy aren't counted. Solutes are at 1 mol/L, and water is the pure liquid.", "energies": "Final energies are single points by PySCF, in the def2-TZVPD basis with density fitting, in SMD's continuum of water at 25 °C, with SMD18's radii for Br and I and at least 2 Å for each metal. Elements past Kr have def2's scalar-relativistic core potentials, and there is no other relativity, no spin–orbit coupling and no counterpoise correction. The second continuum is C-PCM, with 1.2 times the van der Waals radii (1.32 Å for H, and at least 2.4 Å for metals) and no surface tensions. The values in a vacuum are on the same structures. There most ions with two or more negative charges don't bind their last electrons, which only the basis holds in.", "water": "With outer waters, a water molecule's chemical potential is the step from (H₂O)₁₂ to (H₂O)₁₃, by the means of about 16 searches of each. Without them, it's that of one molecule in the continuum, at 55.34 mol/L.", "protons": "With outer waters, the proton's chemical potential is calculated, as the step from (H₂O)₁₂ to H⁺(H₂O)₁₂. Without them it isn't calculated: its hydration free energy is −1112.5 kJ/mol, which Tissandier and colleagues derived from measurements (as given by Kelly, Cramer and Truhlar, J. Phys. Chem. B 111, 408).", "properties": "Charges, spins and Wiberg's bond orders are of ωB97M-V's orbitals in SMD, in intrinsic atomic orbitals that are built on the free atoms' Hartree–Fock orbitals. The frontier levels are that calculation's too, where the lowest empty one is often a diffuse state, and the dipole is about the centre of mass.", "tests": "Of 464 species that were searched again with twice the starts, 13 came out over 14 kJ/mol lower with outer waters, which is 2.5 powers of ten in a constant, and 13 as much higher. The largest fall was 25 kJ/mol. Of 925 searches of outer waters on ions that had several, 1 ended over 25 kJ/mol above their middle one, or the lower of two. Such a stray is left out, but wouldn't be noticed in a complex with a ligand, which nearly always has only one. In 189 reactions with no outer waters, ωB97M-V/def2-QZVPPD was 2.9 kJ/mol from the main method on average (4.2% of their free energies' mean size). In 189 reactions with no outer waters, ωB97M-V by Psi4 was 0.9 kJ/mol from the main method on average (1.3% of their free energies' mean size).", "runs": "The runs below include those on rival forms, whose warnings needn't apply to the forms that are used."}, "results": [{"model": "with 12 outer waters", "equation": "[Mg(C₆H₄O₂)(H₂O)₄] ⇌ [Mg(C₆H₄O₂)(OH)(H₂O)₂]⁻ + H₂O + H⁺", "known_error": "Against 183 pKa values of complexes and oxoacids that were measured, or follow from measured constants, ωB97M-V's values with 12 outer waters were 1.6 powers of ten off on average (26% of their mean size), with a mean error of −0.3. The other methods' average misses were: PBE0-D3(BJ) 2.2, r²SCAN-D4 2.6, CCSD(T) 2.1 (on 81). Between like-charged cases that differ only in the ion or the ligand, the 1548 changes were off by 55% of their measured mean size, and 90% of the 1221 of a power of ten or more had the right sign. Within one oxidation state, the 563 changes were off by 80% of their measured mean size, and 85% of the 362 of a power of ten or more had the right sign. The check of ωB97M-V, whose marks were 2 powers of ten, 50% and 85%, was missed. For the 50 with this case's charges, the mean error was −1.0, with a standard deviation of 2.2. For the 5 with this ion, the mean error was −1.9, with a standard deviation of 2.0. Too few have this ligand to give an error for those.", "scatter": "Independent searches of one solute's outer waters scatter by about 6 kJ/mol, which here is a standard deviation of about 1.4 in the value.", "pKa": {"ωB97M-V": 13.5, "PBE0-D3(BJ)": 10.7, "r²SCAN-D4": 11.2}, "agreement": "The 3 methods agree in sign, and span 2.8, or 21% of ωB97M-V's value. They share the structures and the model of the water, whose errors aren't in that spread."}, {"model": "with no outer waters", "equation": "[Mg(C₆H₄O₂)(H₂O)₄] ⇌ [Mg(C₆H₄O₂)(OH)(H₂O)₂]⁻ + H₂O + H⁺", "known_error": "Against 184 pKa values of complexes and oxoacids that were measured, or follow from measured constants, ωB97M-V's values with no outer waters were 3.7 powers of ten off on average (61% of their mean size), with a mean error of −1.6. The other methods' average misses were: PBE0-D3(BJ) 3.7, r²SCAN-D4 3.6, LC-ωPBE-D3(BJ) 3.8, CCSD(T) 4.3 (on 98). Between like-charged cases that differ only in the ion or the ligand, the 1583 changes were off by 91% of their measured mean size, and 87% of the 1256 of a power of ten or more had the right sign. Within one oxidation state, the 564 changes were off by 118% of their measured mean size, and 85% of the 363 of a power of ten or more had the right sign. The check of ωB97M-V, whose marks were 2 powers of ten, 50% and 85%, was missed. For the 51 with this case's charges, the mean error was −1.4, with a standard deviation of 3.9. For the 5 with this ion, the mean error was −0.4, with a standard deviation of 2.3. Too few have this ligand to give an error for those.", "pKa": {"ωB97M-V": 13.1, "PBE0-D3(BJ)": 15.5, "r²SCAN-D4": 15.1, "LC-ωPBE-D3(BJ)": 15.5}, "agreement": "The 4 methods agree in sign, and span 2.4, or 18% of ωB97M-V's value. They share the structures and the model of the water, whose errors aren't in that spread.", "in_another_continuum": {"ωB97M-V in C-PCM": 14.5}}], "free_energy's_parts_kJ_per_mol": {"ωB97M-V energy in a vacuum": 1439.3, "ωB97M-V SMD solvation": -171.4, "the protons' cited hydration": -1112.5, "B3LYP-D4 nuclear motion, with spin and symmetry": -80.6, "total with no outer waters": 74.8, "ωB97M-V change to the model with outer waters": 2.2, "total with 12 outer waters": 77.0}, "species": [{"species": "[Mg(C₆H₄O₂)(H₂O)₄]", "spin": "singlet", "coordination_number": 6, "shape": "octahedral", "opposite_each_other": ["H₂O and H₂O", "H₂O and phenolic O of C₆H₄O₂", "H₂O and phenolic O of C₆H₄O₂"], "bonds_to_the_centre": [{"donor": "phenolic O of C₆H₄O₂", "B3LYP-D4_lengths_Å": [2.01, 2.015], "ωB97M-V_bond_orders": [0.12, 0.12]}, {"donor": "H₂O", "B3LYP-D4_lengths_Å": [2.111, 2.114, 2.151, 2.155], "ωB97M-V_bond_orders": [0.09, 0.08, 0.08, 0.08]}], "ωB97M-V_charges_e": {"Mg": 1.65, "C₆H₄O₂": -1.84, "H₂O, on average": 0.05}, "most_positive_proton": {"on": "O", "ωB97M-V_charge_e": 0.432, "B3LYP-D4_bond_length_Å": 0.97}, "ωB97M-V_levels_eV": {"highest filled": -6.894, "lowest empty": 0.529}, "ωB97M-V_dipole_D": 18.4, "ωB97M-V_SMD_solvation_energy_kJ_per_mol": -242.5, "B3LYP-D4_zero_point_energy_kJ_per_mol": 479.2, "symmetry_number": 2, "searched": {"relaxations by the learned potential": 528, "constitutions ranked by DFT": 64, "forms that DFT began to relax": 10}, "other_forms": [{"form": "[Mg(C₆H₄O₂)(H₂O)₃]", "spin": "singlet", "shape": "trigonal bipyramidal", "donors": {"phenolic O of C₆H₄O₂": 2, "H₂O": 3}, "free_energy_above_it_with_no_outer_waters_kJ_per_mol": {"ωB97M-V": 6.0, "PBE0-D3(BJ)": 3.5, "r²SCAN-D4": 8.4, "LC-ωPBE-D3(BJ)": 2.7}}, {"form": "[Mg(C₆H₅O₂)(OH)(H₂O)₃]", "spin": "singlet", "shape": "octahedral", "donors": {"phenolic OH of C₆H₅O₂": 1, "phenolic O of C₆H₅O₂": 1, "H₂O": 3, "OH": 1}, "the_ligands'_movable_protons_are_on": {"phenolic O, bound to the centre": 1}, "free_energy_above_it_with_no_outer_waters_kJ_per_mol": {"ωB97M-V": 22.8, "PBE0-D3(BJ)": 26.0, "r²SCAN-D4": 27.8, "LC-ωPBE-D3(BJ)": 21.9}}], "B3LYP-D4_harmonic_wavenumbers_cm⁻¹": "28 62 74 78 95 107 110 126 132 138 140 145 175 207 219 230 244 266 297 316 326 344 369 371 389 468 470 479 481 491 503 528 587 610 617 747 758 793 858 872 923 965 1042 1102 1139 1228 1278 1290 1352 1465 1513 1569 1576 1577 1581 1602 1609 3145 3149 3162 3177 3763 3763 3766 3769 3836 3836 3840 3846", "B3LYP-D4_atoms_Å": "Mg 0.000 0.000 0.000; O -0.309 -1.769 -0.903; C -1.573 -1.858 -1.327; C -2.084 -2.976 -2.006; C -3.424 -3.026 -2.435; C -4.272 -1.946 -2.186; C -3.783 -0.814 -1.508; C -2.451 -0.740 -1.070; O -1.945 0.313 -0.423; H -1.411 -3.819 -2.197; H -3.793 -3.911 -2.962; H -5.316 -1.973 -2.515; H -4.442 0.038 -1.308; O 0.774 0.899 -1.799; O -0.324 -0.813 1.965; O 2.038 -0.357 0.432; O 0.133 1.890 0.931; H -0.774 -0.241 2.607; H -0.557 2.538 0.719; H 2.325 -0.450 1.353; H 0.521 1.819 -1.973; H -0.829 -1.642 1.967; H 2.727 0.163 -0.009; H 0.968 2.384 0.914; H 0.543 0.416 -2.608", "its_clusters_with_outer_waters": [{"hydrogen_bonds_given_to_the_outer_waters": 7, "hydrogen_bonds_taken_from_them": 6, "ωB97M-V_charge_on_them_e": -0.05, "B3LYP-D4_bonds_to_the_centre_Å": {"phenolic O of C₆H₄O₂": [2.051, 2.057], "H₂O": [2.095, 2.121, 2.147, 2.148]}, "ωB97M-V_chemical_potential_less_that_with_no_outer_waters_kJ_per_mol": -39.5}], "the_first_cluster's_B3LYP-D4_atoms_Å": "Mg 0.000 0.000 0.000; O -1.037 -1.472 -0.982; C -2.350 -1.182 -1.063; C -3.297 -2.069 -1.591; C -4.659 -1.726 -1.635; C -5.080 -0.483 -1.155; C -4.141 0.421 -0.630; C -2.778 0.094 -0.579; O -1.848 0.901 -0.048; H -2.957 -3.040 -1.962; H -5.383 -2.434 -2.046; H -6.138 -0.209 -1.184; H -4.459 1.394 -0.245; O 0.766 0.791 -1.843; O -0.410 -0.722 1.981; O 1.777 -1.103 0.118; O 0.776 1.745 0.923; H -1.016 -0.092 2.426; H 0.208 2.521 0.689; H 2.049 -1.392 1.014; H 0.451 1.688 -2.133; H -0.890 -1.594 2.016; H 2.550 -0.644 -0.284; H 1.680 1.995 0.682; H 0.567 0.161 -2.577; O -2.840 5.069 1.437; H -2.348 5.615 2.069; H -3.339 4.417 1.994; O -0.120 3.270 -2.496; H 0.607 3.898 -2.624; H -0.513 3.497 -1.615; O -2.572 0.994 2.532; H -2.328 1.081 1.568; H -3.115 0.172 2.549; O -4.199 3.150 2.828; H -4.304 3.331 3.774; H -3.620 2.345 2.778; O -1.623 -3.132 2.174; H -1.010 -3.480 2.864; H -1.308 -3.533 1.324; O 3.450 0.584 -1.267; H 3.958 0.220 -2.008; H 2.557 0.783 -1.635; O 0.402 -3.920 3.900; H 0.253 -3.786 4.848; H 1.020 -3.199 3.634; O -0.652 -3.959 -0.242; H -0.753 -3.016 -0.583; H 0.303 -4.088 -0.143; O -1.163 3.427 -0.011; H -1.632 2.547 -0.054; H -1.744 4.041 0.498; O -3.897 -1.473 2.248; H -3.137 -2.094 2.219; H -4.114 -1.303 1.316; O 1.903 -1.797 2.862; H 2.478 -1.283 3.448; H 1.086 -1.253 2.739; O 0.004 -1.330 -3.415; H 0.722 -1.973 -3.515; H -0.400 -1.523 -2.520"}, {"species": "[Mg(C₆H₄O₂)(OH)(H₂O)₂]⁻", "spin": "singlet", "coordination_number": 5, "shape": "trigonal bipyramidal", "opposite_each_other": ["H₂O and phenolic O of C₆H₄O₂"], "bonds_to_the_centre": [{"donor": "phenolic O of C₆H₄O₂", "B3LYP-D4_lengths_Å": [2.0, 2.03], "ωB97M-V_bond_orders": [0.13, 0.12]}, {"donor": "OH", "B3LYP-D4_lengths_Å": [1.949], "ωB97M-V_bond_orders": [0.16]}, {"donor": "H₂O", "B3LYP-D4_lengths_Å": [2.095, 2.143], "ωB97M-V_bond_orders": [0.09, 0.08]}], "ωB97M-V_charges_e": {"Mg": 1.65, "C₆H₄O₂": -1.84, "OH": -0.9, "H₂O, on average": 0.05}, "most_positive_proton": {"on": "O", "ωB97M-V_charge_e": 0.432, "B3LYP-D4_bond_length_Å": 0.97}, "ωB97M-V_levels_eV": {"highest filled": -6.885, "lowest empty": 0.698}, "ωB97M-V_dipole_D": 11.33, "ωB97M-V_SMD_solvation_energy_kJ_per_mol": -383.0, "B3LYP-D4_zero_point_energy_kJ_per_mol": 383.5, "symmetry_number": 0.5, "searched": {"relaxations by the learned potential": 176, "constitutions ranked by DFT": 20, "forms that DFT began to relax": 9}, "other_forms": [{"form": "[Mg(C₆H₄O₂)(OH)(H₂O)]⁻", "spin": "singlet", "shape": "tetrahedral", "donors": {"phenolic O of C₆H₄O₂": 2, "H₂O": 1, "OH": 1}, "free_energy_above_it_with_no_outer_waters_kJ_per_mol": {"ωB97M-V": 4.0, "PBE0-D3(BJ)": 1.5, "r²SCAN-D4": 7.7, "LC-ωPBE-D3(BJ)": 0.3}}, {"form": "[Mg(C₆H₄O₂)(OH)(H₂O)₄]⁻", "spin": "singlet", "shape": "octahedral", "donors": {"phenolic O of C₆H₄O₂": 1, "H₂O": 4, "OH": 1}, "free_energy_above_it_with_no_outer_waters_kJ_per_mol": {"ωB97M-V": 34.5, "PBE0-D3(BJ)": 26.3, "r²SCAN-D4": 18.3, "LC-ωPBE-D3(BJ)": 35.5}}], "B3LYP-D4_harmonic_wavenumbers_cm⁻¹": "26 48 75 111 129 135 164 165 185 190 200 227 240 278 290 317 340 367 456 470 474 483 492 518 539 588 607 619 746 760 796 858 873 923 965 1042 1102 1138 1229 1279 1291 1355 1466 1514 1572 1578 1603 1609 3146 3150 3162 3177 3765 3768 3839 3843 3843", "B3LYP-D4_atoms_Å": "Mg 0.000 0.000 0.000; O -1.939 0.602 -0.021; C -2.678 -0.220 -0.768; C -4.057 -0.057 -0.977; C -4.787 -0.958 -1.776; C -4.138 -2.038 -2.376; C -2.756 -2.221 -2.181; C -2.009 -1.336 -1.390; O -0.696 -1.464 -1.172; H -4.560 0.793 -0.503; H -5.861 -0.806 -1.921; H -4.697 -2.744 -2.998; H -2.239 -3.066 -2.648; O 0.468 0.002 1.892; O 0.575 1.759 -0.981; O 1.964 -0.733 -0.447; H 2.732 -0.312 -0.030; H 1.478 2.108 -0.934; H -0.228 0.288 2.498; H -0.013 2.529 -0.925; H 2.212 -0.854 -1.377", "forms_compared_with_outer_waters": {"about": "Each is from its own search, and as DFT left it. Their free energies are by ωB97M-V and the learned potential's vibrations, and are unsure by about 10 kJ/mol. ", "forms": [{"form": "[Mg(C₆H₄O₂)(OH)(H₂O)₂]⁻", "spin": "singlet", "shape": "trigonal bipyramidal", "donors": {"phenolic O of C₆H₄O₂": 2, "OH": 1, "H₂O": 2}, "free_energy_kJ_per_mol": 0}, {"form": "[Mg(C₆H₄O₂)(OH)(H₂O)₄]⁻", "spin": "singlet", "shape": "octahedral", "donors": {"phenolic O of C₆H₄O₂": 1, "H₂O": 4, "OH": 1}, "free_energy_kJ_per_mol": 7}]}, "its_clusters_with_outer_waters": [{"hydrogen_bonds_given_to_the_outer_waters": 5, "hydrogen_bonds_taken_from_them": 7, "ωB97M-V_charge_on_them_e": -0.38, "B3LYP-D4_bonds_to_the_centre_Å": {"phenolic O of C₆H₄O₂": [2.017, 2.055], "OH": [1.981], "H₂O": [2.051, 2.113]}, "ωB97M-V_chemical_potential_less_that_with_no_outer_waters_kJ_per_mol": -53.4}], "the_first_cluster's_B3LYP-D4_atoms_Å": "Mg 0.000 0.000 0.000; O -1.912 0.686 0.312; C -2.789 0.064 -0.493; C -4.165 0.331 -0.490; C -5.029 -0.352 -1.362; C -4.520 -1.308 -2.244; C -3.143 -1.586 -2.259; C -2.270 -0.913 -1.396; O -0.939 -1.143 -1.370; H -4.552 1.082 0.204; H -6.100 -0.131 -1.346; H -5.189 -1.843 -2.925; H -2.732 -2.333 -2.944; O 0.448 -0.393 1.889; O 0.629 1.844 -0.643; O 1.895 -0.784 -0.510; H 2.544 -0.476 0.160; H 1.540 2.142 -0.375; H -0.179 0.006 2.510; H -0.007 2.565 -0.438; H 2.268 -0.588 -1.410; O -0.562 -3.675 -0.468; H -0.710 -2.773 -0.857; H -0.426 -3.489 0.493; O 2.645 -4.222 1.851; H 3.373 -3.675 2.183; H 2.582 -4.005 0.889; O 2.954 0.230 1.841; H 1.977 -0.002 2.022; H 3.490 -0.263 2.478; O -1.610 3.301 0.081; H -1.862 2.336 0.173; H -2.128 3.631 -0.668; O 2.161 -3.521 -0.781; H 2.130 -2.546 -0.631; H 1.198 -3.753 -0.781; O 3.326 -3.192 -3.250; H 4.259 -3.444 -3.177; H 2.925 -3.425 -2.376; O 0.071 -3.023 2.169; H 0.226 -2.034 2.083; H 0.967 -3.419 2.179; O -2.285 0.676 2.950; H -2.390 1.603 3.208; H -2.202 0.698 1.954; O 2.725 -0.500 -3.058; H 1.794 -0.477 -3.403; H 3.030 -1.429 -3.197; O 3.155 2.406 0.114; H 3.641 2.086 -0.684; H 3.223 1.680 0.771; O 0.101 -0.535 -3.735; H -0.118 -1.248 -4.352; H -0.298 -0.812 -2.857; O 4.340 1.566 -2.238; H 5.239 1.213 -2.164; H 3.796 0.816 -2.578"}], "run_times": ["a search by a learned potential (OrbMol-v2, with a cheap continuum), with single points by B3LYP-D4 in C-PCM water in PySCF, 2 runs (3 to 28 atoms): 18 to 917 s each on 8 vCPUs (AMD EPYC).", "relaxation of the likeliest forms by B3LYP-D4 in C-PCM water, in PySCF, 4 runs (25 to 28 atoms): 111 to 1,205 s each on 8 vCPUs (AMD EPYC).", "a search by a learned potential (OrbMol-v2, with a cheap continuum), with single points and forces by B3LYP-D4 in C-PCM water in PySCF, 3 runs (27 to 28 atoms): 590 to 1,161 s each on 8 vCPUs (AMD EPYC, Intel Xeon).", "relaxation of the likeliest forms by B3LYP-D4 in C-PCM water, in PySCF (3 atoms): 17 s on 4 vCPUs (AMD EPYC).", "vibrations by B3LYP-D4 in C-PCM water, in PySCF (3 atoms): 5 s on 4 vCPUs (AMD EPYC).", "def2-TZVPD single points in PySCF, in four functionals in SMD water, and in ωB97M-V also in C-PCM and a vacuum, 8 runs (3 to 25 atoms): 11 to 1,294 s each on 4 vCPUs (AMD EPYC, Intel Xeon).", "def2-TZVPD single points in PySCF, in four functionals in SMD water, and in ωB97M-V also in C-PCM and a vacuum, 3 runs (27 to 28 atoms): 661 to 802 s each on 8 vCPUs (AMD EPYC).", "vibrations by B3LYP-D4 in C-PCM water, in PySCF, 7 runs (18 to 27 atoms): 270 to 859 s each on 16 vCPUs (AMD EPYC, Intel Xeon).", "a search of outer waters by a learned potential (OrbMol-v2, with a cheap continuum), 3 runs (57 to 63 atoms): 915 to 999 s each on 32 vCPUs (Intel Xeon).", "relaxation with outer waters by B3LYP-D4 in C-PCM water, in PySCF, 2 runs (57 to 61 atoms): 705 to 1,094 s each on 16 vCPUs (AMD EPYC, Intel Xeon).", "vibrations with outer waters by B3LYP-D4 in C-PCM water, in PySCF, 6 runs (57 to 61 atoms): 1,644 to 3,389 s each on 32 vCPUs (AMD EPYC, Intel Xeon).", "def2-TZVPD single points in PySCF, in three functionals in SMD water, 3 runs (57 to 63 atoms): 900 to 1,236 s each on 32 vCPUs (AMD EPYC).", "relaxation with outer waters by B3LYP-D4 in C-PCM water, in PySCF (63 atoms): 746 s on 32 vCPUs (AMD EPYC)."]}